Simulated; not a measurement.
{"formula": "Zr2FePdBi2", "space_group": "I-42d", "property": "Seebeck coefficient against doping and temperature", "of": {"carriers": "holes"}, "method": {"name": "Boltzmann equation at a constant relaxation time, on HSE06's bands with spin–orbit coupling", "program": "The DFT code and BoltzTraP2 26.3.1", "known_error": "In our tests on 16 doped crystals with gaps under 1 eV in r²SCAN, it missed 66 measured coefficients by 20 μV/K in the median, and nine in ten by under 70. Our tests had bands that were fitted to HSE06's levels at fewer k-points."}, "notes": ["In an intermetallic compound of a transition metal, HSE06 can make the gap far too wide.", "Each mass is that of one parabolic band with as many holes and the same conductivity or Seebeck coefficient. Those are of the holes alone, and count the undoped crystal's own among them.", "The values without an axis are for grains of all orientations side by side.", "While one sign of carrier conducts, the coefficient depends on how the relaxation time changes with energy, and not on its length. The second set of values has scattering in proportion to the density of states, which in doped crystals missed measurements by more, nearly always falling short, and sometimes had the wrong sign.", "Doping only moves the Fermi level in the static crystal's bands, which is crude at 10²¹ per cm³. Phonon drag and polarons are left out, and whether the crystal can be so doped or so heated isn't calculated."], "caution": "Some of these results are doubtful; see the notes after them.", "values": {"net_doping_per_cm3": [1e+18, 1e+19, 1e+20, 1e+21], "seebeck_coefficient_microvolt_per_K": {"300 K": [656, 458, 265, 106], "600 K": [757, 560, 363, 181], "900 K": [266, 597, 415, 224]}, "seebeck_coefficient_with_scattering_by_density_of_states_microvolt_per_K": {"300 K": [603, 406, 213, 60], "600 K": [688, 492, 296, 117], "900 K": [-225, 493, 351, 165]}, "seebeck_coefficient_by_axis_microvolt_per_K": {"a": {"300 K": [655, 457, 264, 106], "600 K": [756, 558, 362, 179], "900 K": [311, 597, 413, 221]}, "c": {"300 K": [663, 465, 270, 111], "600 K": [768, 572, 376, 195], "900 K": [-18, 599, 435, 245]}}, "conductivity_over_relaxation_time_1e18_per_ohm_m_s": {"300 K": [0.017, 0.17, 1.6, 16], "600 K": [0.016, 0.16, 1.6, 15], "900 K": [0.031, 0.15, 1.4, 14]}, "conductivity_over_relaxation_time_by_axis_1e18_per_ohm_m_s": {"a": {"300 K": [0.023, 0.23, 2.3, 22], "600 K": [0.021, 0.21, 2.1, 21], "900 K": [0.04, 0.2, 1.9, 19]}, "c": {"300 K": [0.0043, 0.043, 0.43, 4.4], "600 K": [0.0043, 0.043, 0.43, 4.3], "900 K": [0.013, 0.044, 0.43, 4.2]}}, "undoped_seebeck_coefficient_microvolt_per_K": {"600 K": -204, "900 K": -134}, "undoped_seebeck_coefficient_with_scattering_by_density_of_states_microvolt_per_K": {"600 K": -678, "900 K": -457}, "undoped_seebeck_coefficient_by_axis_microvolt_per_K": {"a": {"600 K": -126, "900 K": -83}, "c": {"600 K": -570, "900 K": -377}}, "undoped_conductivity_over_relaxation_time_1e18_per_ohm_m_s": {"600 K": 0.00063, "900 K": 0.03}, "undoped_conductivity_over_relaxation_time_by_axis_1e18_per_ohm_m_s": {"a": {"600 K": 0.00077, "900 K": 0.037}, "c": {"600 K": 0.00033, "900 K": 0.015}}, "undoped_carriers_of_each_sign_per_cm3": {"600 K": 1.5e+16, "900 K": 7.8e+17}, "fermi_level_below_the_valence_band_top_eV": {"300 K": [-0.13, -0.07, -0.01, 0.1], "600 K": [-0.32, -0.2, -0.08, 0.07], "900 K": [-0.51, -0.36, -0.18, 0.02]}, "conductivity_mass_in_electron_masses": {"300 K": [1.7, 1.7, 1.7, 1.7], "600 K": [1.8, 1.8, 1.8, 1.9], "900 K": [2.0, 2.0, 2.0, 2.0]}, "seebeck_mass_in_electron_masses": {"300 K": [3.5, 3.5, 3.6, 3.9], "600 K": [3.9, 3.9, 3.9, 4.1], "900 K": [3.9, 3.9, 3.9, 3.9]}, "highest_power_factor_over_relaxation_time_1e10_W_per_m_K2_s": {"300 K": 18, "600 K": 50, "900 K": 69}, "doping_at_that_power_factor_per_cm3": {"300 K": 1e+21, "600 K": 1e+21, "900 K": 1e+21}, "seebeck_coefficient_at_that_power_factor_microvolt_per_K": {"300 K": 106, "600 K": 181, "900 K": 224}, "gap_of_these_bands_eV": 1.0}, "structure": {"cell": {"a": 6.357, "c": 12.594}, "sites": [["Zr", "8d", 0.2371, 0.25, 0.125], ["Fe", "4a", 0, 0, 0], ["Pd", "4b", 0, 0, 0.5], ["Bi", "8d", 0.7626, 0.25, 0.125]], "relaxed_in": "r²SCAN", "starting_structure": "a calculated one from the Open Quantum Materials Database"}, "ground_state": {"method": "r²SCAN", "program": "dft", "energy_above_hull_meV_per_atom": null, "magnetic_order": "none"}, "notes_on_the_results": {"notes": ["HSE06's levels were calculated at every k-point. A rough fit to them, from r²SCAN's bands, served only to choose the first of those k-points.", "The bands have a gap of 1.00 eV, against a gap of 0.77 eV in r²SCAN with spin–orbit coupling.", "Within 0.3 eV of their top, the valence bands have maxima at the zone-boundary point k = (0.5, 0.5, 0) (2 valleys), at Γ (one valley, 0.02 eV lower), at the zone-boundary point k = (0.5, 0.5, 0.5) (one valley, in one spin–orbit branch, 0.07 eV lower), at the zone-boundary point k = (0.5, 0.5, 0) (2 valleys, in one spin–orbit branch, 0.08 eV lower) and further off at other points. Here k is in the reciprocal axes of the conventional cell. Valleys with a barrier of under 15 meV between them count as one. Where the coupling parts the spins, a valley that is named for a point may lie beside it. Where two bands cross, the interpolation can make the crossing look like a valley.", "The sums count the calculated bands' states within 1.2 eV of the band edges, with BoltzTraP2's limit on the Fermi function's argument (fd._FD_XMAX) set to 60. For the second set, our script finds the mean squared velocity at each energy in bins of 0.005 meV, on up to eight randomly shifted k-meshes.", "BoltzTraP2 interpolated the bands from 152 k-points that symmetry leaves distinct, and misses further points near the edges by about 2 meV. As a check, the sums were repeated with those further points in the interpolation, with other random shifts. That changes the given tables of Seebeck coefficients and conductivities by 2% or less, with a coefficient's size taken as at least 86 μV/K and at most 500.", "The undoped crystal's own electrons and holes change the coefficient by 10 μV/K or more up to 10¹⁹ per cm³ at 900 K, and the second set's often at heavier doping and lower temperature too. Those values hang on the gap, and on giving electrons and holes the same relaxation time.", "The undoped values hang on the gap, and the coefficient above all on the assumption that electrons and holes have the same relaxation time. At 600 K they hold only for a perfect crystal, since a real one's defects can outnumber so few carriers. At 300 K so few carriers cross the gap that they aren't given.", "The highest power factor is sought among the dopings of 10¹⁷ to 10²¹ per cm³ that give the coefficient the carriers' own sign, and leave the Fermi level within 0.5 eV of the gap. At 300, 600 and 900 K it is still rising at one of those limits.", "The remaining notes are on the crystal's structure and ground state.", "Spin–orbit coupling narrows the gap in r²SCAN little, if at all. In our tests on such compounds of Pb, Bi or Po, that gap was typically 20 to 30% narrower than HSE06's, which may itself be too wide."]}, "run_times": {"this_property": ["r²SCAN+SOC single point with band energies, 7 runs (12 atoms, 75 k-points): from 18 s (bands at 5 k-points) to 46 s (bands at 56 k-points) on 16 vCPUs, summing to 3.6 min.", "Gaussian-process model of a hybrid's correction to the bands, 4 runs: 2 to 4 s each on 4 vCPUs (Intel Xeon), summing to 10 s.", "HSE06+SOC single point with band energies, 4 runs (12 atoms, 16 k-points, light settings): from 3.1 min (bands at 9 k-points) to 4.0 min (bands at 12 k-points) on 16 vCPUs (AMD EPYC), summing to 14 min.", "HSE06+SOC single point with band energies, 4 runs (12 atoms, 16 k-points, light settings): from 5.8 min (bands at 5 k-points) to 59 min (bands at 61 k-points) on 16 vCPUs (Intel Xeon), summing to 2.6 h.", "BoltzTraP2, band interpolation and Boltzmann transport, 2 runs (12 atoms, 30 bands): 78 s (152 irreducible k-points) and 82 s (188 irreducible k-points) on 4 vCPUs (Intel Xeon).", "BoltzTraP2, band interpolation and search for valleys (12 atoms, 30 bands, 152 irreducible k-points): 6 s on 4 vCPUs (Intel Xeon).", "Together these used 47 vCPU-hours."]}}